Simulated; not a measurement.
{"formula": "LaP", "space_group": "Fm-3m", "property": "point defect", "of": {"defect": "interstitial H"}, "method": {"name": "HSE06 supercell at one k-point, with the atoms held where r²SCAN+rVV10 left them after a search in PBEsol, and corrected for its size", "program": "VASP 6.6.1, with our DFT code for the band gap and the permittivities, and pydefect 0.10.1 for the correction", "known_error": "Hydrogen's levels were 0.09 eV from measured ones on average in eight semiconductors; those tests had no host whose gap r²SCAN closes."}, "notes": ["A shallow level's depth isn't the hybrid's own, since the model takes its mass and permittivity from the study in r²SCAN."], "caution": "Some of these results are doubtful; see the notes after them.", "structure": {"cell": {"a": 6.05}, "sites": [["La", "4a", 0, 0, 0], ["P", "4b", 0.5, 0.5, 0.5]], "relaxed_in": "r²SCAN+rVV10", "starting_structure": "a measured one from the Crystallography Open Database"}, "values": {"host_band_gap_eV": 0.13, "stable_charges": [1, 0], "transition_levels": [{"charges": "+1/0", "above_valence_band_eV": 0.13, "below_conduction_band_eV": 0.0, "kind": "shallow donor"}]}, "ground_state": {"method": "r²SCAN+rVV10", "program": "our DFT code", "energy_above_hull_meV_per_atom": 0, "magnetic_order": "none"}, "notes_on_the_results": {"notes": ["Charges from +1 to −1 were calculated, in a supercell of 54 atoms whose images lie 12.8 Å apart. There, at one mean-value k-point, away from Γ, VASP relaxed ten defect structures with PBEsol, and then, with r²SCAN+rVV10, the best at each charge that the defect held. A relaxation stops, often at its first step in the second functional, once it is predicted to gain under 4 meV more in the first or 8 meV in the second, and that gain is counted. One that runs out of steps may have up to 50 meV left. The size correction (after Kumagai and Oba) uses a static permittivity of 58. Across a direct gap of only 0.32 eV that permittivity may be too large, and so the correction too small. It may also be unconverged.", "VASP then ran HSE06 on two of the defect's structures and on the perfect cell, with the atoms held. Those are the states that were stable in r²SCAN or might become so, and the hybrid hasn't tested any other charge. The valence-band top is the perfect cell's highest level, moved by r²SCAN's step from its k-point to the true top, and the gap of 0.1 eV is HSE06's by our DFT code.", "As the Fermi level rises through the gap, the defect's charge goes from +1 to 0. (+1/0) is shallow: no deeper state of its electron was found, and a hydrogen-like model with a calculated band mass of 0.16 free-electron masses binds it by under 0.01 eV. No negative state was found to be stable in the gap.", "Counting from the valence-band top, the study from r²SCAN+rVV10's energies, in the same gap, has (+1/0) shallow, under 0.01 eV from the conduction-band bottom by a hydrogen-like model.", "At a charge of +1, it has 1 P at 1.47 Å.", "In HSE06 some of the charge is in a band at a charge of 0, so that state is left out.", "Much of the conduction-band bottom lies on La, whose 4f levels r²SCAN+rVV10 misplaces, so the defect's levels are less sure than usual.", "These further numbers aren't settled. A state at a charge of 0 isn't counted, since some of the charge is in a band. If it is counted, then by HSE06's own states, at +1 and 0, (+1/0) lies 0.62 eV inside the conduction band. The energy of so spread an electron depends on the cell. At its one k-point, the perfect crystal's lowest empty level lies 0.81 eV above the conduction-band bottom, and the electron gains up to 0.09 eV by exchange with itself.", "With so narrow a gap in r²SCAN the bands are far from parabolic, so the band mass is rough, and so is a shallow level's depth. Only the nearest neighbours are listed, so longer bonds may be left out.", "In r²SCAN+rVV10 the crystal's bands meet or nearly do, so its step to the valence-band top is rough.", "The remaining notes are on the crystal's structure and ground state.", "The ground state's bands, in r²SCAN+rVV10, touch or overlap only slightly, and that functional can close a real gap."]}, "run_times": {"this_property": ["Our DFT code, r²SCAN single point, 2 runs (2 atoms): 4 s (6×6×6 k-mesh) and 7 s (16×16×16 k-mesh) on 4 vCPUs (AMD EPYC).", "Our DFT code, r²SCAN single point with band energies, 4 runs (2 atoms): from 4 s (9×9×9 k-mesh, bands at 3 k-points) to 6 s (9×9×9 k-mesh, bands at 132 k-points) on 4 vCPUs (AMD EPYC), summing to 20 s.", "Our DFT code, HSE06 single point with band energies, 4 runs (2 atoms, 7×7×7 k-mesh): from 13 s (bands at 2 k-points) to 34 s (bands at 6 k-points) on 16 vCPUs (AMD EPYC), summing to 84 s.", "Our DFT code, r²SCAN DFPT Γ-point phonons, permittivity and Born charges with their ground state (2 atoms, 9×9×9 k-mesh, 14×14×14 k-mesh for the density and further k-points of its own for the field's response): 19 s on 4 vCPUs (AMD EPYC).", "pydefect, finite-size charge corrections, 11 runs: 2 to 3 s each on 4 vCPUs, summing to 26 s.", "Its runs, timed or not, include those on the perfect crystal, and the semilocal search for the defect's structures."]}}